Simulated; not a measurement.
{"formula": "Y4PdPt2", "space_group": "R-3m", "property": "orbital make-up of the electronic states", "method": {"name": "r²SCAN, with Löwdin's projections of the states", "program": "our DFT code", "known_error": "In our tests on 61 crystals, our DFT code and VASP agreed within 0.05 eV on a centre and 1 point on a share nine times in ten, but another choice of orbitals often changes a share by 10 to 60% of itself, and typically moves a centre by 0.1 eV, or by 0.3 for an early metal's d and 0.7 for a metal's p."}, "notes": ["Our DFT code projects the states on free atoms' orbitals, made orthogonal by Löwdin's method, and our own script averages over energy, so counts and shares are approximate.", "A shell's centre is the mean energy of the middle 80% of its filled states, over all its element's atoms, and its marks are the means around their 10% and 90% points. Its count includes its share of the bonds, so a formally empty shell has one too.", "Energies are from the Fermi level, and states are counted down to −12 eV, or −17 for Y 4d. A shell may have gaps between its marks, so its centre is a mean and needn't be a level. Weight in a distant band can pull a mark far out, and the centre too.", "Densities of states are of both spins, and are converged to about 5%, except beside narrow peaks and in dips. Those at the Fermi level are averaged over about 0.1 eV, so beside a steep edge they take in its tail.", "The rest of the states lies in shells that aren't named, such as most elements' outer s, or in no orbital, as between the atoms. Most metals' empty p shells aren't projected on, so their neighbours' counts and shares take in part of that weight.", "The d shell of Y is wide enough to take in part of the neighbours' states, so its weight in the filled states and at the Fermi level can be too high.", "These states are calculated without spin–orbit coupling, which would split Pt 5d."], "structure": {"cell": {"a": 4.901, "c": 23.914}, "sites": [["Y", "6c", 0, 0, 0.1258], ["Y", "6c", 0, 0, 0.3758], ["Pd", "3a", 0, 0, 0], ["Pt", "6c", 0, 0, 0.2491]], "relaxed_in": "r²SCAN", "starting_structure": "a calculated one from the Alexandria database"}, "values": {"filled_shells": {"Y 4d": {"electrons_per_atom": 2.0, "centre_eV": -2.5, "lower_mark_eV": -4.7, "upper_mark_eV": -0.3}, "Pd 4d": {"electrons_per_atom": 9.3, "centre_eV": -3.45, "lower_mark_eV": -4.5, "upper_mark_eV": -2.6}, "Pt 5d": {"electrons_per_atom": 9.0, "centre_eV": -3.82, "lower_mark_eV": -4.4, "upper_mark_eV": -2.9}}, "states_at_the_fermi_level_per_eV_per_atom": 0.74, "mean_states_per_eV_per_atom_in_ranges_from_the_fermi_level": {"−1.5 to 0 eV": 0.46, "−0.3 to 0 eV": 0.65, "0 to 0.3 eV": 0.7, "0 to 1.5 eV": 0.97}, "shares_at_the_fermi_level_percent": {"Y 4d": 60, "Pt 5d": 9, "Pd 4d": 5, "the rest": 25}, "states_at_the_fermi_level_per_eV_per_atom_of_its_element": {"Y 4d": 0.79, "Pd 4d": 0.29, "Pt 5d": 0.23}}, "ground_state": {"method": "r²SCAN", "program": "our DFT code", "energy_above_hull_meV_per_atom": 53, "magnetic_order": "none"}, "notes_on_the_results": {"notes": ["Within 1.5 eV of the Fermi level the density of states, per eV and atom and averaged over about 0.1 eV, is highest (1.26) at the upper end of that range. Within 1.5 eV of the Fermi level it is lowest (0.26) at −1.15 eV."]}, "run_times": {"this_property": ["Our DFT code, r²SCAN single point with density of states (7 atoms, 9×9×9 k-mesh, 16×16×16 k-mesh for the density of states): 34 s on 16 vCPUs (Intel Xeon)."]}}